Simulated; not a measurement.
{"formula": "ZrCr2", "space_group": "Cmcm", "property": "magnetic ordering temperature, exchange couplings and magnons", "method": {"name": "r²SCAN linear response, with a classical Monte Carlo", "program": "The DFT code and UppASD 6.0.2"}, "notes": ["The spins are turned slightly, with all the electrons free to relax, and the energy is mapped on E = −Σ J e·e over pairs of unit vectors, so a positive J favours parallel spins.", "The model leaves out anisotropy, which can hold a collinear order against a small gain.", "The Curie–Weiss temperature is much rougher than an ordering temperature, and can have the wrong sign where couplings compete.", "A coupling's neighbours are the number of such pairs that an atom of its first site has, on average.", "An element's sites are numbered as they come in the structure.", "The remaining notes are on the crystal's structure and ground state.", "A real form can lie above another if it is made at high pressure or temperature. DFT can also misrank two forms, as r²SCAN puts rutile above anatase, and hcp Co above bcc.", "r²SCAN puts the magnetic metals Cr, Fe and Co too low in energy beside many of their compounds, so one that has been made can seem unstable, most of all where that element is among its competing phases.", "r²SCAN can give a metal moments that are too large, or that the real one lacks, and can choose the wrong order.", "r²SCAN's large moments on Cr made several metals' volumes over 5% too large in our tests."], "caution": "Some of these results are doubtful; see the notes after them.", "values": {"curie_temperature_K": null, "mean_field_temperature_K": null, "curie_weiss_temperature_K": -2630, "model_keeps_the_order": false, "magnon_bandwidth_meV": null, "mean_spins_with_what_they_induce_μB": {"Cr1": 2.01, "Cr2": 2.07, "Cr3": 2.18}, "chief_couplings": [{"pair": "Cr2–Cr3", "distance_Å": 2.49, "neighbours": 2, "spins": "opposed", "J_meV": -197.0}, {"pair": "Cr2–Cr3", "distance_Å": 2.6, "neighbours": 2, "spins": "opposed", "J_meV": -147.8}, {"pair": "Cr1–Cr3", "distance_Å": 2.62, "neighbours": 4, "spins": "opposed", "J_meV": -124.6}, {"pair": "Cr1–Cr2", "distance_Å": 2.65, "neighbours": 2, "spins": "parallel", "J_meV": -130.4}, {"pair": "Cr3–Cr3", "distance_Å": 2.7, "neighbours": 1, "spins": "parallel", "J_meV": -92.3}, {"pair": "Cr3–Cr3", "distance_Å": 2.7, "neighbours": 1, "spins": "parallel", "J_meV": -47.8}, {"pair": "Cr3–Cr3", "distance_Å": 5.23, "neighbours": 2, "spins": "parallel", "J_meV": 15.2}, {"pair": "Cr3–Cr3", "distance_Å": 5.23, "neighbours": 2, "spins": "parallel", "J_meV": 8.1}, {"pair": "Cr3–Cr3", "distance_Å": 5.23, "neighbours": 2, "spins": "parallel", "J_meV": -4.9}, {"pair": "Cr1–Cr1", "distance_Å": 5.08, "neighbours": 4, "spins": "parallel", "J_meV": 24.9}]}, "structure": {"cell": {"a": 5.4, "b": 8.618, "c": 8.578}, "sites": [["Zr", "8f", 0, 0.3322, 0.0627], ["Cr", "4a", 0, 0, 0], ["Cr", "4c", 0, 0.8193, 0.25], ["Cr", "8g", 0.2493, 0.077, 0.25]], "relaxed_in": "r²SCAN", "starting_structure": "a measured one from the Crystallography Open Database"}, "ground_state": {"method": "r²SCAN", "program": "dft", "energy_above_hull_meV_per_atom": 135, "magnetic_order": "ferrimagnetic", "kind_of_order_is_decided_in_this_method": null}, "notes_on_the_results": {"notes": ["In this calculation it is a metal.", "All of one atom's couplings add up to: Cr1 +198, Cr2 +428, Cr3 +451 meV. In such a sum each counts as positive where it favours this order. The model fades them out between 12 and 24 Å, and each sum is of the faded ones, though the chief couplings are given whole. In the model, parallel spins lie 532 meV per spin above this order, with the structure held.", "Cooled in UppASD, the model ends in a spiral or canted state, 24 meV per spin below this order. That gain is 11.3% of the cooled state's energy. In that state the Cr1–Cr3 pairs at 2.62 Å that are opposed in this order have a mean cosine of −0.58, and the Cr1–Cr2 pairs at 2.65 Å that are parallel in this order have a mean cosine of −0.36.", "In a classical Monte Carlo (UppASD) the cooled state orders at 772 K, against 1880 K in mean field. Since that state isn't the collinear order that was calculated, neither of its temperatures is given as a value. Couplings from small turns may not hold so far from the calculated order, so they suggest only that turning some spins would lower it. In a ferrimagnet the Curie–Weiss temperature describes only the susceptibility far above the transition, and says little about the transition itself.", "The response is on a k-mesh of 500 points, with a smearing of 0.1 eV.", "A metal's distant couplings converge slowly. In our test on 142 metals of up to 16 atoms, by the force theorem, a k-mesh 1.5 times as fine, with the couplings faded out by 36 Å, changed the mean-field temperature by a median 1%. It changed those stiffnesses and magnon speeds that we would give as values by a median 3%, and one in ten by over 14%, and it reversed the order's stability against small turns in 9 of the metals.", "The remaining notes are on the crystal's structure and ground state.", "Whether the kind of order is decided isn't given, since it didn't pass our checks.", "Its volume ends 7% larger than in the measured structure from which it began, which is beyond the usual error.", "The crystal's relaxation began in space group P6_3/mmc with 12 atoms in the primitive cell, and didn't keep that symmetry.", "Another structure of this formula, one from the Materials Project in space group I4_1/amd, lies 16 meV per atom below the crystal.", "A non-collinear magnetic order, of which none was calculated, is likely to be lower."]}, "run_times": {"this_property": ["r²SCAN single point (12 atoms, 96 k-points, spin-polarised, light settings): 13 s on 4 vCPUs (AMD EPYC).", "r²SCAN single point with exchange couplings (12 atoms, 500 k-points, spin-polarised): 18 min on 16 vCPUs (Intel Xeon).", "UppASD, classical Heisenberg Monte Carlo temperature scan with the model's ground state (8 spins and 9,258 couplings per cell, supercells of some thousands of spins): 8.9 min on 4 vCPUs (AMD EPYC).", "Together these used 5.5 vCPU-hours."]}}